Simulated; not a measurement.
{"formula": "BaCaAuBi", "space_group": "F-43m", "property": "piezoelectric response", "method": {"name": "r²SCAN+rVV10, from the Berry phases and stresses of strained cells, the Born charges and the vibrations at Γ, at 0 K, with the response to a field in r²SCAN", "program": "dft", "known_error": "In our tests of r²SCAN on three crystals like wurtzite, d₃₃ was 2 to 20% from the measured one, and a soft crystal's coefficients, or those whose electrons' and atoms' parts largely cancel, can be much further off."}, "notes": ["The coefficients are the independent ones of one domain, in Voigt's notation, with x along a and y in the plane of a and b. e is for a held strain, and d for a free crystal. Both change sign in the inverted crystal.", "The values leave out spin–orbit coupling.", "The remaining notes are on the crystal's structure and ground state.", "Without spin–orbit coupling, the gap in r²SCAN+rVV10 of a compound of Pb, Bi or Po can be far wider than the real one, as it is in PbTe and Bi₂Te₃.", "With spin–orbit coupling a gap in r²SCAN+rVV10 is usually too narrow, so it needn't be nearer the real one than the gap without."], "caution": "Some of these results are doubtful; see the notes after them.", "values": {"largest_longitudinal_e_C_per_m2": 0.39, "largest_longitudinal_d_pC_per_N": null, "largest_shear_d_pC_per_N": null, "size_of_hydrostatic_d_pC_per_N": 0.0, "largest_longitudinal_g_mV_m_per_N": null, "largest_thickness_coupling_k2_percent": 1.0, "largest_shear_thickness_coupling_k2_percent": null, "largest_clamped_film_e31f_C_per_m2": 0.69, "largest_harvesting_figure_GPa": null, "e_C_per_m2": {"e14": 0.34}, "d_pC_per_N": null, "elastic_constants_GPa": {"C11": 79.6, "C12": 20.9, "C44": 5.1}}, "structure": {"cell": {"a": 7.942}, "sites": [["Ba", "4a", 0, 0, 0], ["Ca", "4b", 0.5, 0.5, 0.5], ["Au", "4c", 0.25, 0.25, 0.25], ["Bi", "4d", 0.75, 0.75, 0.75]], "relaxed_in": "r²SCAN+rVV10", "starting_structure": "a calculated one from the Alexandria database"}, "ground_state": {"method": "r²SCAN+rVV10", "program": "dft", "energy_above_hull_meV_per_atom": 84, "magnetic_order": "none"}, "notes_on_the_results": {"notes": ["Strain coefficient, for a free crystal, as calculated but too unsure to count: d₁₄ = 67.1 pC/N.", "The longitudinal e is largest in size along [111], at +0.39 C/m². Of that, +0.11 comes from the electrons with the atoms held, and +0.28 from the atoms' shifts, to which the vibration at 39 cm⁻¹ (66% Au and 21% Bi, by kinetic energy) gives +0.51.", "A plate's most nearly longitudinal thickness vibration has a coupling k² of up to 1.0%, with the plate's normal along [111]. Along it, the static permittivity with the cell held is 36.3, and the stiffness against stretching is 47 GPa. A shear thickness vibration's k² is too unsure to count as a result, since a small error in the forces would change it by more than a quarter.", "In a film that its substrate holds in the plane, the transverse coefficient e₃₁,f, which is the charge on its faces for a stretch in the plane, is up to 0.69 C/m² in size, with the film's normal along (x, y, z) = (0.68, 0.68, 0.28). With that normal, e₃₁,f is −0.69 C/m² for a stretch along (x, y, z) = (−0.19, −0.19, 0.96), against −0.24 for one across that. Of the −0.69, −0.19 comes from the electrons with the atoms held, and −0.50 from the atoms' shifts, to which the vibration at 39 cm⁻¹ (66% Au and 21% Bi, by kinetic energy) gives −0.90. Its square over the permittivity is too unsure to count as a result, since a small error in the forces would change that by more than a quarter.", "The strain coefficients d are too unsure to count one by one, since together they would change by more than a quarter with C₁₁, C₂₂, … C₆₆ each 1 GPa stiffer and the vibrations stiffer by their likely error. Most of that change comes from the vibrations, the lowest of which is at 39 cm⁻¹. So stiffened, the largest longitudinal d would be 25.5 pC/N, a plate's largest voltage coefficient g would be 76.9 mV m/N and the largest shear coefficient would be 44.1 pC/N. The crystal isn't polar, so an equal pressure on all sides gives no polarisation.", "Those oversensitive figures came out as follows: the shear k² 6.6%, e₃₁,f²/ε 1.4 GPa, the largest longitudinal d 38.7 pC/N, a plate's largest g 112.5 mV m/N and the largest shear coefficient 67.1 pC/N.", "A run warned that its k-mesh is coarse for the Berry phase, since the states at two neighbouring points overlap by only 0.66. So e and the figures that follow from it may be off, by an amount that we haven't tested."]}, "run_times": {"this_property": ["r²SCAN+rVV10 finite-difference Γ-point phonons with their ground state (4 atoms, 6×6×6 k-mesh): 56 s on 4 vCPUs (Intel Xeon).", "r²SCAN DFPT permittivity and Born charges with their ground state (4 atoms, 6×6×6 k-mesh, 10×10×10 k-mesh for the density and further k-points of its own for the field's response): 48 s on 4 vCPUs (AMD EPYC).", "r²SCAN+rVV10 single point with Berry-phase polarisation, 3 runs (4 atoms, 6×6×6 k-mesh): 9 to 14 s each on 4 vCPUs (Intel Xeon), summing to 37 s.", "Together these used 9.4 vCPU-minutes."]}}